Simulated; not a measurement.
{"formula": "Ti4Mn2Si5", "space_group": "Ibam", "property": "altermagnetism and spin splitting", "method": {"name": "r²SCAN", "program": "dft", "known_error": "Its classing of a given order agreed with a second analysis for all 137 antiferromagnets in our tests, so it is as sure as the calculated order and structure."}, "notes": ["The remaining notes are on the crystal's structure and ground state.", "r²SCAN can give a metal moments that are too large, or that the real one lacks, and can choose the wrong order."], "values": {"is_altermagnet": false, "largest_spin_moment_within_a_sphere_μB": 2.35, "best_other_order_less_best_altermagnet_meV_per_magnetic_atom": -315}, "structure": {"cell": {"a": 7.705, "b": 15.984, "c": 4.924}, "sites": [["Ti", "8j", 0.1089, 0.1408, 0], ["Ti", "8j", 0.245, 0.4358, 0], ["Mn", "8g", 0, 0.3084, 0.25], ["Si", "4a", 0, 0, 0.25], ["Si", "8j", 0.0838, 0.5682, 0], ["Si", "8j", 0.204, 0.7827, 0]], "relaxed_in": "r²SCAN", "starting_structure": "a calculated one from the Alexandria database"}, "ground_state": {"method": "r²SCAN", "program": "dft", "energy_above_hull_meV_per_atom": 14, "magnetic_order": "antiferromagnetic"}, "notes_on_the_results": {"notes": ["In the calculated order, spins are parallel out to 4.93 Å, and opposed in all of the Mn–Mn pairs at 6.13 Å and in none at 6.52 Å. The real crystal's pattern can be another.", "It isn't an altermagnet, since a translation takes one spin's atoms to the other's, which makes the two spins' bands the same at every k-point. Of the orders that were searched, the best altermagnet lies 315 meV per Mn higher. That compares the best order of each sort on the structure and k-points of the search's rougher runs, and so leaves out what each gains by relaxing."]}}